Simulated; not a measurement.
{"formula": "HfC", "space_group": "Fm-3m", "property": "the elastic constants, and the bulk, shear and Young's moduli", "method": {"name": "small strains, starting from the crystal as relaxed in vdW-DF2", "program": "VASP 6.6.1", "run_in": "vdW-DF2", "as_run": ["VASP strained the relaxed crystal, in vdW-DF2."], "in_general": "The cell is strained slightly along each independent direction, its atoms are relaxed, and the elastic constants are read from the stresses, in the ground state's own method and magnetic order. The moduli are Hill's means for a dense polycrystal at 0 K. They say how a perfect crystal gives at first, and nothing of when it yields or breaks. Our DFT code, VASP or ABINIT gives the forces and stresses, and our own scripts fit the constants to them. Outside our DFT code they also relax the atoms, and they correct VASP's stress for its cutoff."}, "notes": ["VASP strained the relaxed crystal, in vdW-DF2."], "values": {"bulk_modulus_in_GPa": 217, "shear_modulus_in_GPa": 166, "Young's_modulus_in_GPa": 397}, "structure": {"cell": {"a": 4.732}, "sites": [["Hf", "4a", 0, 0, 0], ["C", "4b", 0.5, 0.5, 0.5]], "relaxed_in": "vdW-DF2", "starting_structure": "a calculated one from the Materials Project"}, "notes_on_the_results": {"notes": ["Elastic constants in GPa (atoms relaxed under strains of about 2%): C₁₁ = 445, C₁₂ = 103, C₄₄ = 163.", "A polycrystal, by Hill's mean: bulk modulus 217 GPa, shear modulus 166 GPa, Young's modulus 397 GPa, Poisson's ratio 0.20."]}, "run_times": {"this_calculation": ["The learned potential PET-OMat, finite-difference Hessian to precondition DFT's relaxation, 2 runs (2 atoms): 1 s each on 4 vCPUs (AMD EPYC).", "VASP, vdW-DF2 relaxation in a fixed cell for the elastic constants, 2 runs (2 atoms, 24×24×24 k-mesh, 1 step): 89 to 98 s each on 16 vCPUs (AMD EPYC).", "Together these used 50 vCPU-minutes."]}}